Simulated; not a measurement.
{"formula": "CuHg2GaTe4", "space_group": "I-42m", "property": "second-order optical susceptibility", "method": {"name": "r²SCAN perturbation theory to third order, for the electrons at low frequency with the ions held, on the structure from r²SCAN+rVV10", "program": "The DFT code, with our own scripts for the figures over directions", "known_error": "The error of these figures isn't known, since our tests against measurement counted no such run."}, "notes": ["The response has local fields but no excitons, and keeps r²SCAN's own gap, which is about 0.1 eV on its k-mesh, though a mesh can miss the band edges.", "Copper's filled 3d levels lie too high in r²SCAN, which often makes the gap far too narrow, so the electrons' response may be several times too large.", "A direction in square brackets is a lattice vector's.", "The remaining notes are on the crystal's structure and ground state.", "r²SCAN+rVV10 puts Cu's and Ag's filled d levels too high, so such a compound's gap is typically 0.6 to 1.1 eV too narrow, and can close."], "caution": "Some of these results are doubtful; see the notes after them.", "values": {"powder_d_pm_per_V": null, "largest_d_with_pump_and_harmonic_polarised_alike_pm_per_V": null}, "structure": {"cell": {"a": 6.214, "c": 12.686}, "sites": [["Cu", "2a", 0, 0, 0], ["Hg", "4d", 0, 0.5, 0.25], ["Ga", "2b", 0, 0, 0.5], ["Te", "8i", 0.245, 0.245, 0.1117]], "relaxed_in": "r²SCAN+rVV10", "starting_structure": "a calculated one, made by putting other elements into a structure from the Materials Project or the Crystallography Open Database and relaxing it with the learned potential PET-OMat"}, "ground_state": {"method": "r²SCAN+rVV10", "program": "dft", "energy_above_hull_meV_per_atom": 13, "magnetic_order": "none"}, "notes_on_the_results": {"notes": ["This run failed a check, so its figures are only in these notes, as calculated, and aren't given as values. In r²SCAN+rVV10 the gap is only 0.08 eV, under our limit of 0.3 eV, below which a response of third order may be far off. In r²SCAN+rVV10 the least direct gap is only 0.08 eV, under our limit of 0.7 eV, below which a response of third order depends strongly on the gap, and may not be converged.", "d = χ⁽²⁾/2 in pm/V, with x, y and z along a, b and c: d₁₄ = +1141, and symmetry gives the rest.", "Kurtz and Perry's root mean square over orientations, as for a powder, is 965 pm/V. With the pump and its harmonic polarised alike, d reaches 1318 pm/V, along [221].", "The electrons' refractive index at low frequency is 3.934 for light polarised across c and 3.717 along it. Miller's ratio, the powder's d over the cube of the mean susceptibility of 13.9, is 0.357 pm/V. The run bounds its own numerical error at 1.18 pm/V in an entry of d.", "Spin–orbit coupling, which this response leaves out, closes the crystal's calculated gap, and if it closes the real one these values don't hold.", "The remaining notes are on the crystal's structure and ground state.", "Another structure of this formula, one from Alexandria in space group I-4, lies 13 meV per atom below the crystal."]}, "run_times": {"this_property": ["r²SCAN DFPT Raman tensors and χ⁽²⁾ with their ground state (8 atoms, 4×4×4 k-mesh, 8×8×8 k-mesh for the density and further k-points of its own for the field's response): 38 min on 16 vCPUs (AMD EPYC)."]}}